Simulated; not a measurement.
{"formula": "Bi2InCrO6", "space_group": "P2_1/c", "property": "lattice thermal conductivity", "of": {"temperature_K": 300}, "method": {"name": "harmonic phonons by finite displacements in r²SCAN+U", "program": "Our DFT code for the forces and phonopy 4.13 for the interpolation, with our own scripts for the force constants and sums", "known_error": "In our tests of r²SCAN, 11 of 136 crystals with a measured structure had an imaginary mode, and in 7 crystals whose lowest mode was at 20i to 73i cm⁻¹, VASP's lay within 9 cm⁻¹ of it."}, "notes": ["Wavevectors q are in the reciprocal axes of the conventional cell.", "The vibrations are calculated without spin–orbit coupling, which can shift them with such heavy atoms.", "The remaining notes are on the crystal's structure and ground state.", "In our tests on oxides, the gap in r²SCAN with a U missed measured ones by 0.5 eV on average, and was about as often too wide as too narrow.", "With spin–orbit coupling a gap in r²SCAN+U is usually too narrow, so it needn't be nearer the real one than the gap without.", "r²SCAN+U can choose the wrong magnetic order, or give one to a crystal that really has none."], "caution": "Some of these results are doubtful; see the notes after them.", "structure": {"cell": {"a": 5.473, "b": 5.841, "c": 9.632, "beta": 124.46}, "sites": [["Bi", "4e", 0.2348, 0.0469, 0.7448], ["In", "2a", 0, 0, 0], ["Cr", "2d", 0.5, 0, 0.5], ["O", "4e", 0.1452, 0.1785, 0.4554], ["O", "4e", 0.2692, 0.7047, 0.4443], ["O", "4e", 0.3722, 0.0371, 0.2605]], "relaxed_in": "r²SCAN+U (U = 1 eV on Cr)", "starting_structure": "a calculated one from the Alexandria database"}, "values": {"conductivity_W_per_m_K": null}, "ground_state": {"method": "r²SCAN+U", "program": "our DFT code", "energy_above_hull_meV_per_atom": 45, "magnetic_order": "ferromagnetic", "kind_of_order_is_decided_in_this_method": false}, "notes_on_the_results": {"notes": ["No conductivity was calculated, since the Boltzmann equation needs every phonon to be real.", "There are imaginary modes at 1 of the 8 wavevectors that were calculated. The lowest calculated mode is 27i cm⁻¹ at q = (1/2, 0, 0). It has 76% of its kinetic energy on Bi and 22% on O. O moves furthest. So the crystal would distort at 0 K, unless zero-point motion prevents it. Heat can make such a structure stable, which harmonic phonons can't show.", "The remaining notes are on the crystal's structure and ground state.", "The magnetic order is undecided, since the lowest states are too close to rank with confidence.", "The gap depends on the order: in r²SCAN+U and on the same k-points, another state, with opposed spins and no net moment, has a gap that is 0.30 eV wider."]}, "run_times": {"this_property": ["Our DFT code, r²SCAN+U single point, 145 runs (spin-polarised): from 23 s (20 atoms, 96 k-points) to 5.7 min (40 atoms, 48 k-points) on 16 vCPUs, summing to 4.5 h.", "Our DFT code, PBEsol+U single point (20 atoms, 36 k-points, spin-polarised): 16 s on 4 vCPUs (AMD EPYC).", "Our DFT code, PBEsol+U single point (20 atoms, 150 k-points, spin-polarised): 11 s on 16 vCPUs (AMD EPYC).", "Our DFT code, PBEsol+U relaxation (20 atoms, 36 k-points, spin-polarised, 8 steps): 10 s on 16 vCPUs (AMD EPYC).", "Our DFT code, PBEsol+U single point with band energies, 2 runs (20 atoms, 150 k-points, spin-polarised): 16 s (bands at 92 k-points) and 16 s (bands at 5 k-points) on 16 vCPUs (AMD EPYC).", "Our DFT code, PBEsol+U DFPT permittivity and Born charges with their ground state (20 atoms, 96 k-points, further k-points of its own for the field's response, spin-polarised): 3.0 min on 16 vCPUs (Intel Xeon).", "phonopy, phonon spectrum and thermal properties from given force constants (20 atoms): 5 s on 4 vCPUs (AMD EPYC).", "phonopy, phonon density of states from given force constants (20 atoms): 2 s on 4 vCPUs (AMD EPYC).", "Together these used 74 vCPU-hours."]}}